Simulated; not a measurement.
{"formula": "C16H11AgN4O3", "space_group": "P-1", "property": "spin–orbit splittings at the band edges", "method": {"name": "r²SCAN with spin–orbit coupling", "program": "dft", "known_error": "In our tests on 11 semiconductors with no atom heavier than tellurium, r²SCAN's split-off energies were typically 5% under the measured ones (in Carrier and Wei, arXiv:cond-mat/0403409), while its gaps are usually too narrow, and its spin splittings have had only one test against measurement (Sakano et al., arXiv:1205.3005)."}, "notes": ["The bands, and so the gap, were made self-consistent with spin–orbit coupling, with no atom moved.", "The crystal has an inversion, which with time reversal keeps every level twofold, so no band's spins are split.", "Coordinates of k are in the reciprocal axes of the conventional cell.", "The remaining notes are on the crystal's structure and ground state.", "r²SCAN+rVV10 puts Cu's and Ag's filled d levels too high, so such a compound's gap is typically 0.6 to 1.1 eV too narrow, and can close."], "values": {"r²SCAN_gap_without_the_coupling_eV": 1.36, "r²SCAN_gap_with_the_coupling_eV": 1.35, "valence_top_at": "near k = (0.33, 0.25, 0.42)", "conduction_bottom_at": "near k = (0.13, −0.15, 0.19)", "valence_spin_splitting_meV": 0, "valence_spin_splitting_coefficient_α_eV_Å": 0, "conduction_spin_splitting_meV": 0, "conduction_spin_splitting_coefficient_α_eV_Å": 0}, "structure": {"cell": {"a": 7.199, "b": 7.305, "c": 14.756, "alpha": 76.96, "beta": 90.22, "gamma": 80.22}, "sites": [["Ag", "2i", 0.1475, 0.1024, 0.0514], ["C", "2i", -0.0051, 0.083, 0.7601], ["C", "2i", 0.05, 0.7544, 0.7881], ["C", "2i", 0.0717, 0.0991, 0.6735], ["C", "2i", 0.1271, 0.7565, 0.7024], ["C", "2i", 0.139, 0.9331, 0.6426], ["C", "2i", 0.2162, 0.9411, 0.5545], ["C", "2i", 0.2768, 0.4504, 0.4846], ["C", "2i", 0.2841, 0.9391, 0.4791], ["C", "2i", 0.2923, 0.4268, 0.3903], ["C", "2i", 0.3459, 0.2497, 0.874], ["C", "2i", 0.3579, 0.934, 0.3961], ["C", "2i", 0.3793, 0.9212, 0.9089], ["C", "2i", 0.433, 0.2522, 0.7907], ["C", "2i", 0.4238, 0.9274, 0.3207], ["C", "2i", 0.4726, 0.9093, 0.8282], ["C", "2i", 0.4952, 0.0785, 0.7654], ["O", "2i", 0.1207, 0.7225, 0.0723], ["O", "2i", 0.2711, 0.4945, 0.1815], ["O", "2i", 0.263, 0.4596, 0.0388], ["N", "2i", 0.0164, 0.0861, 0.1832], ["N", "2i", 0.2194, 0.5576, 0.0974], ["N", "2i", 0.2637, 0.4696, 0.56], ["N", "2i", 0.3144, 0.0878, 0.9314], ["H", "2i", 0.0406, 0.6209, 0.8363], ["H", "2i", 0.0596, 0.7924, 0.2132], ["H", "2i", 0.0812, 0.2381, 0.6305], ["H", "2i", 0.1766, 0.6251, 0.6808], ["H", "2i", 0.1851, 0.3486, 0.3739], ["H", "2i", 0.2989, 0.38, 0.8971], ["H", "2i", 0.4314, 0.3471, 0.3822], ["H", "2i", 0.3535, 0.7932, 0.9571], ["H", "2i", 0.2729, 0.5654, 0.3414], ["H", "2i", 0.4523, 0.3859, 0.7459], ["H", "2i", 0.4727, 0.2289, 0.1856]], "relaxed_in": "r²SCAN+rVV10", "starting_structure": "a measured one from the Crystallography Open Database"}, "ground_state": {"method": "r²SCAN+rVV10", "program": "dft", "energy_above_hull_meV_per_atom": 468, "magnetic_order": "none"}, "notes_on_the_results": {"notes": ["Without the coupling, neither edge is a threefold level that lies clear of the other bands, so no split-off energy is given.", "The remaining notes are on the crystal's structure and ground state.", "Its volume ends 9% smaller than in the measured structure from which it began. The calculation leaves out thermal and zero-point expansion."]}, "run_times": {"this_property": ["r²SCAN single point, 2 runs (70 atoms): 14 s (16 k-points) and 30 s (60 k-points) on 16 vCPUs (AMD EPYC).", "r²SCAN single point with band energies, 3 runs (70 atoms, 16 k-points): from 19 s (bands at 15 k-points) to 46 s (bands at 75 k-points) on 16 vCPUs (AMD EPYC), summing to 1.7 min.", "r²SCAN+SOC single point with band energies (70 atoms, 16 k-points, with a search for the band edges over many further k-points): 44 s on 16 vCPUs (AMD EPYC).", "Together these used 50 vCPU-minutes."]}}